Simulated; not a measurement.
{"formula": "RbTmO2", "space_group": "R-3m", "property": "band gap under pressure", "method": {"name": "r²SCAN, from cells of slightly less and more volume with the shape and atoms relaxed, at 0 K", "program": "our DFT code", "known_error": "In our tests of r²SCAN on nine mostly stiff crystals without moments, the gap's dE/d ln V was on average 1.0 eV from the measured one and its dE/dP 7 meV per GPa, though a soft crystal's error per GPa can be many times that; none of those tests used our PAW files with 4f in the core."}, "notes": ["With 4f held in the core, the band edges are those of the other electrons, and the real crystal may have a 4f level between them.", "The remaining notes are on the crystal's structure and ground state.", "Tm is calculated as trivalent, with its 4f electrons held in the core, so their moment and levels are left out. Its PAW file is pslibrary's, regenerated with an added f projector that was set by agreement with VASP.", "Tm's empty 4f level may really lie below the conduction band, and narrow the gap.", "The gap in r²SCAN is usually too narrow, unless a real 4f level lies inside it."], "caution": "Some of these results are doubtful; see the notes after them.", "values": {"gap_slope_with_pressure_meV_per_GPa": 10.9, "gap_slope_with_log_volume_eV": -1.03, "least_direct_gap_slope_with_log_volume_eV": null, "hydrostatic_bulk_modulus_GPa": 94.0}, "structure": {"cell": {"a": 3.413, "c": 19.455}, "sites": [["Rb", "3a", 0, 0, 0], ["Tm", "3b", 0, 0, 0.5], ["O", "6c", 0, 0, 0.2244]], "relaxed_in": "r²SCAN", "starting_structure": "a measured one from the Crystallography Open Database"}, "ground_state": {"method": "r²SCAN", "program": "our DFT code", "energy_above_hull_meV_per_atom": 0, "band_gap_eV": 4.17, "magnetic_order_without_4f_moments": "none"}, "notes_on_the_results": {"notes": ["With 2% less and more volume (steps of 0.02 in ln V), and the shape and atoms relaxed, the pressure changes by +1.96 and −1.79 GPa, which is a bulk modulus of 94.0 GPa. Each 1% of volume changes a by 0.29% and c by 0.41%.", "The r²SCAN gap changes by +19 meV when squeezed and by −22 meV when stretched, so dE/d ln V is −1.03 eV and dE/dP is 10.9 meV per GPa.", "The least direct gap changes by +7 meV when squeezed and by −29 meV when stretched. Those make no single slope. The squeezed side alone gives a dE/d ln V of −0.33 eV and the stretched side −1.47, and neither counts as a result."]}, "run_times": {"this_property": ["Our DFT code, r²SCAN relaxation in a fixed cell, 5 runs (4 atoms, 722 k-points): from 9 s (1 step) to 13 s (3 steps) on 4 vCPUs (AMD EPYC), summing to 54 s.", "Our DFT code, r²SCAN single point with band energies, 3 runs (4 atoms, 196 k-points, bands at 57 k-points): 6 to 7 s each on 4 vCPUs (AMD EPYC), summing to 20 s.", "Together these used 4.9 vCPU-minutes."]}}